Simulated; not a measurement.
{"title": "First ligand exchange, on β-Si₃N₄(0001) with 6.0 NH₂ and 6.0 NH per nm²: Ru(EtCp)(dmpd) binds at N–H and loses dmpd as Hdmpd", "sort": "first ligand exchange", "process": "Steps of this sort occur in a precursor's half-cycle of atomic layer deposition. These molecules and this surface are one of many combinations that were calculated for comparison, and need not be a working process.", "equation": "N–H* + Ru(EtCp)(dmpd) → N–Ru(EtCp)* + Hdmpd", "notation": "A star marks what is bound to the surface. EtCp is ethylcyclopentadienyl and dmpd is 2,4-dimethylpentadienyl.", "surface": "β-Si₃N₄(0001) with 6.0 NH₂ and 6.0 NH per nm²", "molecules": ["Ru(EtCp)(dmpd), (2,4-dimethylpentadienyl)(ethylcyclopentadienyl)ruthenium (DER)", "Hdmpd, 2,4-dimethyl-1,3-pentadiene"], "series": [{"series": "on several surfaces: Ru(EtCp)(dmpd) binds at X–H and loses dmpd as Hdmpd", "what_changes": "the surface", "here": "β-Si₃N₄(0001) with 6.0 NH₂ and 6.0 NH per nm²"}], "method": {"slab": "The slab was cut from the bulk crystal, with five atomic planes. Its lowest layers are held at the bulk's places, and their cut bonds are capped with H. Its top was annealed with the learned potential PET-MAD-S 1.6, and r²SCAN+rVV10 then chose among several forms. The cell has r²SCAN+rVV10's own lattice constants. The crystal's own narrow channels run straight through the slab, to its held back. For this record DFT relaxed all but the 60 held atoms of the slab's 159 (Si₄₅N₆₉H₄₅), in a periodic cell of 13.16 by 13.16 Å at 120° (1.50 nm²) that is 30 Å high.", "dft": "Plane-wave PAW DFT in our DFT code, with a cutoff of 510 eV (around which the plane waves fade out), the Γ point alone, Gaussian smearing of 0.01 eV and a dipole correction. Each gas is one molecule in a box, at the same cutoff. Structures were converged on r²SCAN+rVV10's own forces, to 0.03 eV/Å unless a doubt says otherwise, by our optimiser, in which a learned potential only chooses the next point. Each energy is then a single point with a search for lower electronic states, magnetic ones included. The values in HSE06-D3(BJ), rev-vdW-DF2, RPBE and ωB97M-V are such single points on r²SCAN+rVV10's structures, and not those methods' own minima or saddles. RPBE has no dispersion term, so can put a state that dispersion binds, as it does a large adsorbed molecule, far too high.", "search": "Paths were searched with the potential PET-MAD (PET-MAD-S 1.6, learned from r²SCAN without spin), with D3(BJ) added. From 18 choices of reacting atoms it relaxed 264 poses with the bonds half made, tried to climb from 33 of them to saddles, and drove the bonds from 20 other starts, and found 43 paths, repeats included. The choices were of these sorts: at an NH₂ bonded to one Si, with that group's own hydrogen; at an NH bonded to two Si, with that group's own hydrogen; at an NH₂ bonded to one Si, with the proton of a neighbour, an NH bonded to two Si; at an NH bonded to two Si, with the proton of a neighbour, an NH₂ bonded to one Si; at an NH bonded to two Si, with that group's own hydrogen, from a start that also touches an NH₂ bonded to one Si; at an NH₂ bonded to one Si, with that group's own hydrogen, from a start that also touches an NH bonded to two Si; at an NH₂ bonded to one Si, with that group's own hydrogen, from a start that also touches an NH₂ bonded to one Si. A second learned potential made 192 further searches for saddles and relaxed 200 poses of the adsorbed gas. The path that is given began as the second potential's proposal. 9 of the lowest paths were then tried in DFT. The record gives one that runs downhill from the gas if there is one, and otherwise the lowest, preferring those without side reactions. Each saddle has a negative curvature in DFT, and was followed down on both sides. A lower path, or another reaction altogether, may exist. Any barrier between the gas and the path's start wasn't searched for in DFT.", "zero_point_terms": "They are harmonic, from the vibrations of 17 atoms at and around the reacting bonds, with all the others held. Each is for r²SCAN+rVV10's own states, and needn't suit a method whose value is between others. None is given for a value whose free molecule isn't wholly among those atoms.", "warnings": "The optimiser's points go through the program's interface for dynamics, which can warn of a trajectory's energy whenever the search jumps to an unrelated structure. A real change of electronic state at a given structure shows against its single point, and is then listed as a doubt."}, "known_errors": ["This sort of step missed our check against measurements. Against 4 measured apparent activation energies, of silanes with silica's OH and of water with Al–CH₃, with zero-point terms added, r²SCAN+rVV10 was off by 0.27 eV on average (31% of their mean size), and too low in 2. On the same structures the error was 0.26 eV (30%) in HSE06-D3(BJ), 0.28 eV (33%) in rev-vdW-DF2, 0.48 eV (56%) in RPBE. Of 5 differences over 0.3 eV between those cases, r²SCAN+rVV10 had the right sign in 3, and was off by 0.45 eV (55%) on average. One reference was measured in supercritical CO₂, and one is our slope through two measured rates. No barrier of a metal precursor, or on a nitride, was checked. As a rough test of energies, one molecule's ligand exchanges in r²SCAN+rVV10 released this share of a whole cycle's measured heat, which includes the film's condensation: 72% for Al₂O₃.", "In 97 random steps of this kind, searched with one potential, a second search with twice the tries found a path more than 0.1 eV lower, or one with no barrier, in 16, where barriers averaged 0.9 eV. Three slower ones hadn't ended, and neither search can find a mechanism that wasn't among its routes.", "On our structures, mostly of non-metals, VASP's single points repeated 133 of r²SCAN+rVV10's barriers to 0.008 eV on average (1% of their mean size), and 159 reaction energies to 0.012 eV (1%). A finer k-mesh moved such values by under 0.01 eV on average (under 1%), and by 0.17 eV at most.", "Energies are electronic ones, extrapolated to no smearing, with no zero-point, thermal or entropy terms and no spin–orbit coupling. They hold for this slab and coverage, and the slab's size wasn't varied for this case."], "reacting_bonds": {"site_and_mechanism": "at an NH₂ bonded to one Si, with that group's own hydrogen", "bonds_to_form": ["H137–C183", "Ru160–N134"], "bonds_to_break": ["N134–H137"], "bonds_free_to_break_or_stay": ["Ru160–C177", "Ru160–C178", "Ru160–C180", "Ru160–C181", "Ru160–C183"]}, "outcome": "Two saddles were found on the path. The path's largest rise is from the path's start to the products apart.", "values": [{"quantity": "barrier", "definition": "The energy of saddle 2 less that of the path's start. It's the path's largest rise from a minimum to a later saddle.", "eV": {"r²SCAN+rVV10": 1.78, "HSE06-D3(BJ)": 1.96, "rev-vdW-DF2": 1.81, "RPBE": 2.74, "ωB97M-V": 2.12}, "agreement": "The slab's 4 methods with dispersion span 0.34 eV, or 19% of r²SCAN+rVV10's value.", "zero_point_term_to_add_eV": {"r²SCAN+rVV10": -0.13}}, {"quantity": "saddle's energy from the gas", "definition": "The energy of saddle 2 less that of the reactants apart. It's negative where the saddle lies below the gas's level.", "eV": {"r²SCAN+rVV10": 1.06, "HSE06-D3(BJ)": 1.16, "rev-vdW-DF2": 1.18, "RPBE": 3.04, "ωB97M-V": 1.32}, "agreement": "The slab's 4 methods with dispersion agree on the sign, and span 0.26 eV, or 25% of r²SCAN+rVV10's value. RPBE, without dispersion, has the same sign as r²SCAN+rVV10."}, {"quantity": "reverse barrier", "definition": "The energy of saddle 2 less that of the path's end. It's the largest such rise on the way back from the path's end.", "eV": {"r²SCAN+rVV10": 0.43, "HSE06-D3(BJ)": 0.47, "rev-vdW-DF2": 0.42, "RPBE": 0.36, "ωB97M-V": 0.64}, "agreement": "The slab's 4 methods with dispersion span 0.22 eV, or 51% of r²SCAN+rVV10's value.", "zero_point_term_to_add_eV": {"r²SCAN+rVV10": -0.12}}, {"quantity": "largest rise", "definition": "Each method's own largest rise from one state to a later one, between the reactants and the products, among the states that it calculated. In r²SCAN+rVV10 it's from the path's start to the products apart.", "eV": {"r²SCAN+rVV10": 2.01, "HSE06-D3(BJ)": 1.97, "rev-vdW-DF2": 1.89, "RPBE": 3.04, "ωB97M-V": 2.12}, "agreement": "The slab's 4 methods with dispersion span 0.23 eV, or 11% of r²SCAN+rVV10's value."}, {"quantity": "adsorption energy", "definition": "The energy of the path's start less that of the reactants apart. It's negative where the gas binds, before it reacts. Only places near the reacting sites were searched.", "eV": {"r²SCAN+rVV10": -0.73, "HSE06-D3(BJ)": -0.8, "rev-vdW-DF2": -0.62, "RPBE": 0.3, "ωB97M-V": -0.8}, "agreement": "The slab's 4 methods with dispersion agree on the sign, and span 0.18 eV, or 25% of r²SCAN+rVV10's value. RPBE, without dispersion, has the opposite sign to r²SCAN+rVV10."}, {"quantity": "reaction energy", "definition": "The energy of the products apart less that of the reactants apart. It's negative where the step releases energy. The surface after was relaxed from this path's end, and may not be in its lowest form.", "eV": {"r²SCAN+rVV10": 1.28, "HSE06-D3(BJ)": 1.18, "rev-vdW-DF2": 1.27, "RPBE": 1.54, "ωB97M-V": 1.19}, "agreement": "The slab's 4 methods with dispersion agree on the sign, and span 0.10 eV, or 8% of r²SCAN+rVV10's value. RPBE, without dispersion, has the same sign as r²SCAN+rVV10."}, {"quantity": "reaction energy to the lowest product found", "definition": "The same equation's energy, to the lowest product of a separate search over sites and conformers, which a learned potential proposed and DFT relaxed. No path to that product was calculated. This case's series take this value. Its route or site, before it relaxed: at an NH₂ bonded to one Si, with the proton of a neighbour, an NH bonded to two Si. In it N104 is bonded to H140, Si68 and Si91; N134 is bonded to H137, Si86 and Ru160; H140 is bonded to N104; Ru160 is bonded to N134, C165, C162, C166, C161 and C167.", "eV": {"r²SCAN+rVV10": 1.16, "HSE06-D3(BJ)": 1.06, "rev-vdW-DF2": 1.15, "RPBE": 1.4, "ωB97M-V": 1.09}, "agreement": "The slab's 4 methods with dispersion agree on the sign, and span 0.10 eV, or 9% of r²SCAN+rVV10's value. RPBE, without dispersion, has the same sign as r²SCAN+rVV10."}, {"quantity": "reaction energy before anything leaves", "definition": "The energy of the path's end less that of the reactants apart.", "eV": {"r²SCAN+rVV10": 0.62, "HSE06-D3(BJ)": 0.69, "rev-vdW-DF2": 0.76, "RPBE": 2.68, "ωB97M-V": 0.69}, "agreement": "The slab's 4 methods with dispersion agree on the sign, and span 0.14 eV, or 23% of r²SCAN+rVV10's value. RPBE, without dispersion, has the same sign as r²SCAN+rVV10."}, {"quantity": "desorption energy of what leaves", "definition": "The energy of the products apart less that of the path's end. It includes the surface's relaxation afterwards, and no barrier to it was searched for.", "eV": {"r²SCAN+rVV10": 0.66, "HSE06-D3(BJ)": 0.49, "rev-vdW-DF2": 0.51, "RPBE": -1.14, "ωB97M-V": 0.51}, "agreement": "The slab's 4 methods with dispersion agree on the sign, and span 0.17 eV, or 26% of r²SCAN+rVV10's value. RPBE, without dispersion, has the opposite sign to r²SCAN+rVV10."}], "rate_constants": {"about": "log₁₀ of rates in s⁻¹ over one saddle at one site, by harmonic transition-state theory. Each takes its method's energies, and r²SCAN+rVV10's quantum vibrations of the atoms that the zero-point terms cover, with those under 50 cm⁻¹ raised to that. The spread is that of the methods with dispersion. It isn't the whole error, since tunnelling, other paths, anharmonic motion and the other atoms' entropy are left out. None is given where a barrier is too low for the theory, or from a molecule that the method binds by under 3kT. They haven't been checked against measurements, and aren't rates of growth or etching.", "tables": [{"of": "From the path's start over saddle 2. The molecule can desorb instead, so this doesn't rank gases by how readily they react. The products lie above this saddle, so the whole step can be far slower.", "rates": [{"celsius": 100, "log10_per_second": {"r²SCAN+rVV10": -9.7, "HSE06-D3(BJ)": -12.0, "rev-vdW-DF2": -10.0, "RPBE": null, "ωB97M-V": -14.2}, "spread_in_decades": 4.5}, {"celsius": 200, "log10_per_second": {"r²SCAN+rVV10": -4.9, "HSE06-D3(BJ)": -6.8, "rev-vdW-DF2": -5.1, "RPBE": null, "ωB97M-V": -8.5}, "spread_in_decades": 3.6}, {"celsius": 300, "log10_per_second": {"r²SCAN+rVV10": -1.8, "HSE06-D3(BJ)": -3.3, "rev-vdW-DF2": -2.0, "RPBE": null, "ωB97M-V": -4.8}, "spread_in_decades": 3.0}, {"celsius": 400, "log10_per_second": {"r²SCAN+rVV10": 0.4, "HSE06-D3(BJ)": -0.9, "rev-vdW-DF2": 0.2, "RPBE": null, "ωB97M-V": -2.2}, "spread_in_decades": 2.6}]}, {"of": "Backwards from the path's end over saddle 2. The molecule can desorb instead, so this doesn't rank gases by how readily they react.", "rates": [{"celsius": 100, "log10_per_second": {"r²SCAN+rVV10": 8.3, "HSE06-D3(BJ)": 7.8, "rev-vdW-DF2": 8.5, "RPBE": null, "ωB97M-V": 5.5}, "spread_in_decades": 3.0}, {"celsius": 200, "log10_per_second": {"r²SCAN+rVV10": 9.2, "HSE06-D3(BJ)": 8.9, "rev-vdW-DF2": 9.4, "RPBE": null, "ωB97M-V": 7.0}, "spread_in_decades": 2.4}, {"celsius": 300, "log10_per_second": {"r²SCAN+rVV10": 9.9, "HSE06-D3(BJ)": 9.5, "rev-vdW-DF2": 10.0, "RPBE": null, "ωB97M-V": 8.0}, "spread_in_decades": 2.0}, {"celsius": 400, "log10_per_second": {"r²SCAN+rVV10": 10.3, "HSE06-D3(BJ)": 10.0, "rev-vdW-DF2": 10.4, "RPBE": null, "ωB97M-V": 8.7}, "spread_in_decades": 1.7}]}]}, "states": {"about": "All of these are r²SCAN+rVV10's, unless a key names another method. An atom's number is its place in the cell, and a bonded neighbour is any atom within about 1.3 times the sum of the covalent radii, which at a saddle can be a mere contact. Energies count from the surface before the step, with any arriving gas far away. An imaginary wavenumber is from DFT's curvature along a direction that the optimiser's model gave, so its size is a lower limit. Stiff vibrations are the harmonic ones above 1300 cm⁻¹, of the atoms around the reacting bonds alone. A slab's gap and edges are those of the whole thin slab at its k-points, surface states and underside included, so they aren't the material's own. Where a molecule has no bound empty level, its LUMO is a state of its box. The dipole is the whole cell's, and is positive where its positive end is on top.", "in_order": [{"state": "the surface before the step", "is": "a minimum", "lengths_Å": {"N134–H137": 1.01}, "stiff_vibrations_per_cm": [1536, 3524, 3626], "bonded_neighbours_Å": {"N134": "H140 1.01, H137 1.01, Si86 1.73", "H137": "N134 1.01"}, "bader_charges_e": {"N134": -1.57, "H137": 0.36}, "gap_eV": {"r²SCAN+rVV10": 3.73, "HSE06-D3(BJ)": 4.21}, "band_edges_from_the_vacuum_eV": {"r²SCAN+rVV10": {"highest_filled": -4.25, "lowest_empty": -0.52}, "HSE06-D3(BJ)": {"highest_filled": -4.84, "lowest_empty": -0.63}}, "dipole_e_Å": 0.76}, {"state": "the arriving gas", "is": "a molecule of RuC₁₄H₂₀", "lengths_Å": {"Ru160–C177": 2.15, "Ru160–C178": 2.15, "Ru160–C180": 2.19, "Ru160–C181": 2.16, "Ru160–C183": 2.16}, "bonded_neighbours_Å": {"Ru160": "10 C at 2.15 to 2.25", "C177": "H185 1.08, H184 1.09, C178 1.43, Ru160 2.15", "C178": "C180 1.43, C177 1.43, C179 1.50, Ru160 2.15", "C180": "H189 1.09, C178 1.43, C181 1.43, Ru160 2.19", "C181": "C183 1.43, C180 1.43, C182 1.51, Ru160 2.16", "C183": "H193 1.08, H194 1.09, C181 1.43, Ru160 2.16"}, "bader_charges_e": {"Ru160": 0.73, "C177": -0.11, "C178": -0.08, "C180": -0.12, "C181": -0.08, "C183": -0.11}, "homo_lumo_gap_eV": {"r²SCAN+rVV10": 3.93, "HSE06-D3(BJ)": 4.75}}, {"state": "the path's start", "is": "a minimum", "energy_eV": -0.73, "lengths_Å": {"H137–C183": 2.71, "Ru160–N134": 3.82, "N134–H137": 1.01, "Ru160–C177": 2.16, "Ru160–C178": 2.15, "Ru160–C180": 2.18, "Ru160–C181": 2.16, "Ru160–C183": 2.17}, "bonded_neighbours_Å": {"N134": "H140 1.01, H137 1.01, Si86 1.72", "H137": "N134 1.01", "Ru160": "10 C at 2.15 to 2.22", "C177": "H185 1.08, H184 1.09, C178 1.43, Ru160 2.16", "C178": "C180 1.43, C177 1.43, C179 1.50, Ru160 2.15", "C180": "H189 1.09, C181 1.43, C178 1.43, Ru160 2.18", "C181": "C183 1.43, C180 1.43, C182 1.51, Ru160 2.16", "C183": "H193 1.08, H194 1.09, C181 1.43, Ru160 2.17"}, "bader_charges_e": {"N134": -1.6, "H137": 0.39, "Ru160": 0.73, "C177": -0.13, "C178": -0.08, "C180": -0.12, "C181": -0.08, "C183": -0.12, "sum over the atoms from the gas": 0.0}, "gap_eV": {"r²SCAN+rVV10": 3.49, "HSE06-D3(BJ)": 3.98}, "dipole_e_Å": 0.95}, {"state": "saddle 1", "is": "a saddle", "energy_eV": 0.55, "lengths_Å": {"H137–C183": 2.31, "Ru160–N134": 3.3, "N134–H137": 1.01, "Ru160–C177": 2.15, "Ru160–C178": 2.15, "Ru160–C180": 2.17, "Ru160–C181": 2.75, "Ru160–C183": 3.47}, "angles_deg": {"N134–H137–C183": 145, "Ru160–C183–H137": 58, "H137–N134–Ru160": 64, "C177–Ru160–N134": 89, "C178–Ru160–N134": 113, "C180–Ru160–N134": 101, "C181–Ru160–N134": 70, "C183–Ru160–N134": 56}, "imaginary_wavenumber_per_cm": 37, "bonded_neighbours_Å": {"N134": "H137 1.01, H140 1.01, Si86 1.72", "H137": "N134 1.01", "Ru160": "8 C at 2.11 to 2.19", "C177": "H185 1.08, H184 1.09, C178 1.43, Ru160 2.15", "C178": "C180 1.43, C177 1.43, C179 1.50, Ru160 2.15", "C180": "H189 1.09, C178 1.43, C181 1.46, Ru160 2.17", "C181": "C183 1.35, C180 1.46, C182 1.51", "C183": "H193 1.08, H194 1.08, C181 1.35"}, "bader_charges_e": {"N134": -1.58, "H137": 0.38, "Ru160": 0.69, "C177": -0.18, "C178": -0.08, "C180": -0.14, "C181": -0.03, "C183": -0.09}, "gap_eV": {"r²SCAN+rVV10": 1.91, "HSE06-D3(BJ)": 2.9}, "dipole_e_Å": 0.71}, {"state": "intermediate 1", "is": "a minimum", "energy_eV": 0.31, "lengths_Å": {"H137–C183": 2.27, "Ru160–N134": 2.47, "N134–H137": 1.02, "Ru160–C177": 2.16, "Ru160–C178": 2.14, "Ru160–C180": 2.19, "Ru160–C181": 3.05, "Ru160–C183": 3.87}}, {"state": "saddle 2", "is": "a saddle", "energy_eV": 1.06, "lengths_Å": {"H137–C183": 1.29, "Ru160–N134": 2.24, "N134–H137": 1.43, "Ru160–C177": 2.15, "Ru160–C178": 2.15, "Ru160–C180": 2.27, "Ru160–C181": 2.81, "Ru160–C183": 3.39}, "angles_deg": {"N134–H137–C183": 160, "Ru160–C183–H137": 52, "H137–N134–Ru160": 96, "C177–Ru160–N134": 83, "C178–Ru160–N134": 109, "C180–Ru160–N134": 100, "C181–Ru160–N134": 72, "C183–Ru160–N134": 52}, "imaginary_wavenumber_per_cm": 934, "bonded_neighbours_Å": {"N134": "H140 1.02, Si86 1.77, Ru160 2.24", "H137": "C183 1.29", "Ru160": "8 C at 2.15 to 2.27, N134 2.24", "C177": "H185 1.08, H184 1.09, C178 1.42, Ru160 2.15", "C178": "C177 1.42, C180 1.44, C179 1.50, Ru160 2.15", "C180": "H189 1.09, C181 1.40, C178 1.44, Ru160 2.27", "C181": "C180 1.40, C183 1.42, C182 1.50", "C183": "H193 1.08, H194 1.09, H137 1.29, C181 1.42"}, "bader_charges_e": {"N134": -1.54, "H137": 0.3, "Ru160": 0.81, "C177": -0.14, "C178": -0.09, "C180": -0.12, "C181": -0.02, "C183": -0.16}, "gap_eV": {"r²SCAN+rVV10": 2.54, "HSE06-D3(BJ)": 3.41}, "dipole_e_Å": 0.91}, {"state": "the path's end", "is": "a minimum", "energy_eV": 0.62, "lengths_Å": {"H137–C183": 1.09, "Ru160–N134": 2.2, "N134–H137": 2.52, "Ru160–C177": 2.14, "Ru160–C178": 2.16, "Ru160–C180": 2.14, "Ru160–C181": 2.25, "Ru160–C183": 3.21}, "bonded_neighbours_Å": {"N134": "H140 1.02, Si86 1.72, Ru160 2.20", "H137": "C183 1.09", "Ru160": "9 C at 2.14 to 2.28, N134 2.20", "C177": "H185 1.08, H184 1.09, C178 1.42, Ru160 2.14", "C178": "C177 1.42, C180 1.43, C179 1.50, Ru160 2.16", "C180": "H189 1.09, C181 1.42, C178 1.43, Ru160 2.14", "C181": "C180 1.42, C183 1.50, C182 1.51, Ru160 2.25", "C183": "H193 1.08, H137 1.09, H194 1.10, C181 1.50"}, "bader_charges_e": {"N134": -1.64, "H137": 0.03, "Ru160": 0.91, "C177": -0.13, "C178": -0.08, "C180": -0.11, "C181": -0.05, "C183": 0.07}, "gap_eV": {"r²SCAN+rVV10": 2.59, "HSE06-D3(BJ)": 3.65}, "dipole_e_Å": 1.23}, {"state": "the surface after the step", "is": "a minimum", "lengths_Å": {"Ru160–N134": 1.94}, "stiff_vibrations_per_cm": [3556], "bonded_neighbours_Å": {"N134": "H140 1.01, Si86 1.70, Ru160 1.94", "Ru160": "N134 1.94, C167 2.09, C166 2.09, C161 2.15, C165 2.15, C162 2.25"}, "bader_charges_e": {"N134": -1.61, "Ru160": 0.73}, "gap_eV": {"r²SCAN+rVV10": 2.4, "HSE06-D3(BJ)": 3.67}, "band_edges_from_the_vacuum_eV": {"r²SCAN+rVV10": {"highest_filled": -4.1, "lowest_empty": -1.7}, "HSE06-D3(BJ)": {"highest_filled": -4.81, "lowest_empty": -1.14}}, "dipole_e_Å": 0.53}, {"state": "the leaving gas", "is": "a molecule of C₇H₁₂", "lengths_Å": {"H137–C183": 1.09}, "bonded_neighbours_Å": {"H137": "C183 1.09", "C177": "H184 1.08, H185 1.08, C178 1.34", "C178": "C177 1.34, C180 1.46, C179 1.50", "C180": "H189 1.09, C181 1.34, C178 1.46", "C181": "C180 1.34, C183 1.50, C182 1.50", "C183": "H194 1.09, H137 1.09, H193 1.10, C181 1.50"}, "bader_charges_e": {"H137": -0.01, "C177": -0.05, "C178": -0.01, "C180": -0.04, "C181": -0.01, "C183": 0.03}, "homo_lumo_gap_eV": {"r²SCAN+rVV10": 4.33, "HSE06-D3(BJ)": 5.13}}]}, "structures": {"about": "Positions in Å of the reacting groups and the atoms that hold them, with the vacuum along +z. The slab is periodic in its plane, so two bonded atoms may be printed a cell apart. The minima and saddles are r²SCAN+rVV10's.", "the path's start": "Si86 1.55 9.81 13.02; N134 2.11 8.97 14.42; H137 2.04 9.46 15.30; H140 1.84 8.00 14.52; Ru160 1.43 9.68 18.10; C161 -0.30 9.98 16.78; C162 -0.50 10.74 17.98; C163 -0.75 12.22 18.03; C164 -2.11 12.59 17.41; C165 -0.56 9.81 19.07; C166 -0.40 8.50 18.55; C167 -0.24 8.60 17.13; H168 -0.23 10.39 15.79; H169 -0.70 12.57 19.06; H170 0.04 12.74 17.48; H171 -2.92 12.11 17.96; H172 -2.16 12.26 16.37; H173 -2.26 13.67 17.43; H174 -0.73 10.07 20.10; H175 -0.39 7.58 19.11; H176 -0.07 7.79 16.44; C177 2.85 11.11 17.34; C178 2.89 11.11 18.77; C179 2.60 12.37 19.54; C180 3.08 9.90 19.50; C181 3.07 8.58 18.96; C182 2.92 7.43 19.92; C183 3.06 8.36 17.55; H184 2.47 12.04 16.90; H185 3.63 10.65 16.74; H186 1.93 13.02 18.97; H187 3.52 12.93 19.72; H188 2.14 12.15 20.51; H189 2.99 9.98 20.58; H190 2.38 7.72 20.83; H191 3.90 7.05 20.21; H192 2.38 6.61 19.45; H193 3.77 8.83 16.89; H194 2.82 7.35 17.24", "saddle 1": "Si86 1.52 9.81 13.04; N134 1.84 9.01 14.54; H137 2.65 9.25 15.08; H140 1.70 8.01 14.55; Ru160 1.27 9.90 17.66; C161 -0.71 10.36 16.83; C162 -0.42 11.19 17.95; C163 -0.44 12.69 17.98; C164 -1.85 13.25 17.76; C165 -0.23 10.32 19.09; C166 -0.44 8.96 18.67; C167 -0.68 8.99 17.28; H168 -0.94 10.71 15.83; H169 -0.05 13.03 18.95; H170 0.23 13.09 17.22; H171 -2.54 12.87 18.52; H172 -2.23 12.95 16.78; H173 -1.85 14.34 17.81; H174 -0.02 10.65 20.10; H175 -0.36 8.08 19.29; H176 -0.81 8.12 16.65; C177 2.95 11.24 17.53; C178 3.05 10.46 18.72; C179 2.98 11.13 20.07; C180 2.99 9.04 18.65; C181 3.39 8.15 17.57; C182 2.85 6.75 17.65; C183 4.24 8.48 16.57; H184 2.83 12.32 17.65; H185 3.47 10.95 16.63; H186 2.43 12.07 20.01; H187 3.99 11.37 20.41; H188 2.52 10.49 20.81; H189 2.80 8.53 19.60; H190 1.77 6.75 17.83; H191 3.32 6.21 18.48; H192 3.06 6.20 16.73; H193 4.74 9.43 16.53; H194 4.49 7.75 15.80", "saddle 2": "Si86 1.49 9.80 13.14; N134 1.73 8.99 14.70; H137 3.02 8.46 14.99; H140 1.27 8.09 14.59; Ru160 1.24 9.57 16.80; C161 -0.84 10.15 16.56; C162 -0.30 10.89 17.66; C163 -0.29 12.39 17.82; C164 -1.66 13.01 17.54; C165 0.10 9.95 18.65; C166 -0.19 8.63 18.18; C167 -0.78 8.74 16.90; H168 -1.29 10.59 15.68; H169 0.02 12.62 18.84; H170 0.45 12.84 17.16; H171 -2.42 12.60 18.20; H172 -1.97 12.82 16.51; H173 -1.63 14.09 17.69; H174 0.55 10.20 19.60; H175 0.01 7.71 18.71; H176 -1.10 7.90 16.30; C177 2.95 10.85 16.57; C178 3.05 10.15 17.80; C179 3.10 10.93 19.09; C180 3.04 8.72 17.87; C181 3.37 7.75 16.91; C182 2.94 6.34 17.18; C183 4.03 8.02 15.68; H184 2.82 11.93 16.65; H185 3.43 10.51 15.67; H186 2.51 11.84 19.03; H187 4.14 11.22 19.28; H188 2.77 10.34 19.95; H189 2.76 8.33 18.85; H190 2.29 6.27 18.06; H191 3.82 5.70 17.34; H192 2.41 5.94 16.32; H193 4.72 8.85 15.70; H194 4.43 7.14 15.18", "the path's end": "Si86 1.53 9.79 13.17; N134 2.01 8.97 14.61; H137 4.15 7.69 14.95; H140 1.85 7.98 14.48; Ru160 1.71 9.22 16.77; C161 -0.35 9.90 16.35; C162 -0.01 10.48 17.59; C163 -0.02 11.94 17.93; C164 -1.38 12.58 17.65; C165 0.28 9.41 18.48; C166 0.04 8.17 17.81; C167 -0.32 8.46 16.48; H168 -0.61 10.48 15.47; H169 0.25 12.07 18.98; H170 0.75 12.47 17.36; H171 -2.16 12.10 18.24; H172 -1.65 12.48 16.60; H173 -1.37 13.65 17.90; H174 0.60 9.52 19.51; H175 0.15 7.18 18.24; H176 -0.52 7.74 15.71; C177 3.36 10.59 16.69; C178 3.36 9.96 17.97; C179 3.23 10.79 19.21; C180 3.26 8.54 18.07; C181 3.33 7.67 16.95; C182 2.82 6.26 17.14; C183 4.47 7.77 15.99; H184 3.15 11.66 16.73; H185 3.95 10.26 15.85; H186 2.66 11.70 19.03; H187 4.23 11.10 19.53; H188 2.78 10.24 20.04; H189 2.95 8.15 19.04; H190 2.10 6.19 17.95; H191 3.66 5.58 17.36; H192 2.36 5.90 16.22; H193 5.01 8.70 16.11; H194 5.17 6.96 16.17"}, "run_times": ["search for the step's paths with the learned potential PET-MAD and D3(BJ) (194 atoms): 11,450 s on 16 vCPUs (AMD EPYC).", "first guesses at the step's saddles with the learned potential PET-MAD and D3(BJ), 2 runs (194 atoms): 974 to 1,082 s each on 16 vCPUs (AMD EPYC).", "searches for saddles and their ends with a learned potential, and not DFT, 3 runs (194 atoms): 23 to 761 s each on one shared H100.", "turning groups about their bonds, with no energies: 5 s on 4 vCPUs (AMD EPYC).", "relaxations with a learned potential, and not DFT, 2 runs (175 to 194 atoms): 36 to 46 s each on one shared H100.", "checks of the proposed structures with the learned potential PET-MAD and D3(BJ), 2 runs (194 atoms): 127 to 845 s each on 8 vCPUs (AMD EPYC, Intel Xeon).", "r²SCAN+rVV10 relaxation in our DFT code, with the learned potential PET-MAD choosing the steps, 10 runs (159 to 194 atoms): 35 to 295 s each on 16 vCPUs (AMD EPYC, Intel Xeon).", "r²SCAN+rVV10 single point in our DFT code, with a search for lower electronic states, 15 runs (159 to 194 atoms): 53 to 383 s each on 16 vCPUs (AMD EPYC, Intel Xeon).", "r²SCAN+rVV10 relaxation of a molecule in our DFT code, with the learned potential PET-MAD choosing the steps (35 atoms): 41 s on 16 vCPUs (AMD EPYC).", "r²SCAN+rVV10 single point of a molecule in our DFT code, with a search for lower electronic states (35 atoms): 47 s on 16 vCPUs (AMD EPYC).", "r²SCAN+rVV10 search for saddles and their ends in our DFT code, with the learned potential PET-MAD choosing the steps, 3 runs (194 atoms): 1,279 to 2,614 s each on 16 vCPUs (AMD EPYC).", "search for the lowest product with the learned potential PET-MAD and D3(BJ) (194 atoms): 735 s on 16 vCPUs (Intel Xeon).", "r²SCAN+rVV10 relaxation of a molecule in our DFT code, with the learned potential PET-MAD choosing the steps, 2 runs (19 atoms): 56 to 59 s each on 8 vCPUs (AMD EPYC).", "r²SCAN+rVV10 single point of a molecule in our DFT code, with a search for lower electronic states, 2 runs (19 atoms): 71 to 76 s each on 8 vCPUs (AMD EPYC).", "rev-vdW-DF2 single point in our DFT code, with a search for lower electronic states, 2 runs (159 to 175 atoms): 37 to 46 s each on 16 vCPUs (AMD EPYC).", "RPBE single point in our DFT code, with a search for lower electronic states, 2 runs (159 to 175 atoms): 23 to 127 s each on 16 vCPUs (AMD EPYC, Intel Xeon).", "HSE06-D3(BJ) single point in our DFT code, with a search for lower electronic states, 2 runs (159 to 175 atoms): 14 to 22 s each on one H200.", "ωB97M-V single point in our DFT code, with a search for lower electronic states, 2 runs (159 to 175 atoms): 23 to 45 s each on one H200.", "rev-vdW-DF2 single point of a molecule in our DFT code, with a search for lower electronic states (35 atoms): 17 s on 16 vCPUs (AMD EPYC).", "RPBE single point of a molecule in our DFT code, with a search for lower electronic states (35 atoms): 12 s on 16 vCPUs (AMD EPYC).", "HSE06-D3(BJ) single point of a molecule in our DFT code, with a search for lower electronic states (35 atoms): 13 s on one H200.", "ωB97M-V single point of a molecule in our DFT code, with a search for lower electronic states (35 atoms): 18 s on one H200.", "rev-vdW-DF2 single point of a molecule in our DFT code, with a search for lower electronic states (19 atoms): 39 s on 8 vCPUs (AMD EPYC).", "RPBE single point of a molecule in our DFT code, with a search for lower electronic states (19 atoms): 19 s on 8 vCPUs (AMD EPYC).", "HSE06-D3(BJ) single point of a molecule in our DFT code, with a search for lower electronic states (19 atoms): 57 s on 8 vCPUs (AMD EPYC).", "ωB97M-V single point of a molecule in our DFT code, with a search for lower electronic states (19 atoms): 186 s on 8 vCPUs (AMD EPYC).", "rev-vdW-DF2 single points on 5 structures in our DFT code, with a search for lower electronic states (194 atoms): 344 s on 16 vCPUs (AMD EPYC).", "RPBE single points on 5 structures in our DFT code, with a search for lower electronic states (194 atoms): 265 s on 16 vCPUs (AMD EPYC).", "HSE06-D3(BJ) single points on 5 structures in our DFT code, with a search for lower electronic states (194 atoms): 94 s on one H200.", "ωB97M-V single points on 5 structures in our DFT code, with a search for lower electronic states (194 atoms): 189 s on one H200.", "r²SCAN+rVV10 force constants by finite differences in our DFT code, 7 runs (35 to 194 atoms): 209 to 1,493 s each on 16 vCPUs (AMD EPYC).", "r²SCAN+rVV10 force constants by finite differences in our DFT code (19 atoms): 460 s on 8 vCPUs (AMD EPYC)."]}